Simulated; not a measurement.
{"formula": "Ca5Pd6Ge6", "space_group": "Im-3m", "property": "orbital make-up of the electronic states", "method": {"name": "r²SCAN, with Löwdin's projections of the states", "program": "our DFT code", "known_error": "In our tests on 61 crystals, our DFT code and VASP agreed within 0.05 eV on a centre and 1 point on a share nine times in ten, but another choice of orbitals often changes a share by 10 to 60% of itself, and typically moves a centre by 0.1 eV, or by 0.3 for an early metal's d and 0.7 for a metal's p."}, "notes": ["Our DFT code projects the states on free atoms' orbitals, made orthogonal by Löwdin's method, and our own script averages over energy, so counts and shares are approximate.", "A shell's centre is the mean energy of the middle 80% of its filled states, over all its element's atoms, and its marks are the means around their 10% and 90% points. Its count includes its share of the bonds, so a formally empty shell has one too.", "Energies are from the Fermi level, and states are counted down to −12 eV, or −17 for Ge 4s and Ge 4p. A shell may have gaps between its marks, so its centre is a mean and needn't be a level. Weight in a distant band can pull a mark far out, and the centre too.", "Densities of states are of both spins, and are converged to about 5%, except beside narrow peaks and in dips. Those at the Fermi level are averaged over about 0.1 eV, so beside a steep edge they take in its tail.", "The rest of the states lies in shells that aren't named, such as most elements' outer s, or in no orbital, as between the atoms. Most metals' empty p shells aren't projected on, so their neighbours' counts and shares take in part of that weight.", "The empty d shell of Ca is projected on for the shares, and not for the counts.", "The d shell of Ca is wide enough to take in part of the neighbours' states, so its weight at the Fermi level can be too high."], "structure": {"cell": {"a": 8.776}, "sites": [["Ca", "2a", 0, 0, 0], ["Ca", "8c", 0.25, 0.25, 0.25], ["Pd", "12d", 0.25, 0, 0.5], ["Ge", "12e", 0.3482, 0, 0]], "relaxed_in": "r²SCAN", "starting_structure": "a measured one from the Crystallography Open Database"}, "values": {"filled_shells": {"Pd 4d": {"electrons_per_atom": 9.4, "centre_eV": -3.44, "lower_mark_eV": -4.9, "upper_mark_eV": -2.1}, "Ge 4s": {"electrons_per_atom": 1.5, "centre_eV": -8.67, "lower_mark_eV": -10.8, "upper_mark_eV": -3.3}, "Ge 4p": {"electrons_per_atom": 3.3, "centre_eV": -2.87, "lower_mark_eV": -5.6, "upper_mark_eV": -0.7}}, "states_at_the_fermi_level_per_eV_per_atom": 0.3, "mean_states_per_eV_per_atom_in_ranges_from_the_fermi_level": {"−1.5 to 0 eV": 0.45, "−0.3 to 0 eV": 0.32, "0 to 0.3 eV": 0.21, "0 to 1.5 eV": 0.37}, "shares_at_the_fermi_level_percent": {"Ge 4p": 41, "Ca 3d": 21, "Pd 4d": 20, "Ge 4s": 2, "the rest": 16}, "states_at_the_fermi_level_per_eV_per_atom_of_its_element": {"Ca 3d": 0.22, "Pd 4d": 0.17, "Ge 4s": 0.017, "Ge 4p": 0.35}}, "ground_state": {"method": "r²SCAN", "program": "our DFT code", "energy_above_hull_meV_per_atom": 0, "magnetic_order": "none"}, "notes_on_the_results": {"notes": ["Within 1.5 eV of the Fermi level the density of states, per eV and atom and averaged over about 0.1 eV, is highest (1.04) at −1.40 eV. It stays above half of that from −1.68 to −1.12 eV, which reaches beyond those 1.5 eV. Within 1.5 eV of the Fermi level it is lowest (0.16) at +0.30 eV."]}, "run_times": {"this_property": ["Our DFT code, r²SCAN single point with density of states, 2 runs (17 atoms, 6×6×6 k-mesh, 11×11×11 k-mesh for the density of states): 19 to 22 s each on 16 vCPUs (AMD EPYC).", "Of these, the runs added for the analysis of the shells (methods run: r²SCAN) used 5.9 vCPU-minutes.", "Of these, the runs added for the analysis of the Fermi level (methods run: r²SCAN) used 5.1 vCPU-minutes.", "A calculation may also rest on runs that weren't added for it."]}}